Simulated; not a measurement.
{"formula": "MgAs4", "space_group": "P4_12_12", "property": "point defect", "of": {"defect": "interstitial H"}, "method": {"name": "HSE06 supercell at one k-point, with the atoms held where r²SCAN left them after a search in PBEsol, and corrected for its size", "program": "VASP 6.6.1, with our DFT code for the band gap and the permittivities, and pydefect 0.10.1 for the correction", "known_error": "Hydrogen's levels were 0.09 eV from measured ones on average in eight semiconductors."}, "notes": ["Charges from +1 to −1 were calculated, in a supercell of 80 atoms whose images lie 10.9 Å apart. There, at one mean-value k-point, away from Γ, VASP relaxed 13 defect structures with PBEsol, and then, with r²SCAN, the best at each charge that the defect held. A relaxation stops, often at its first step in the second functional, once it is predicted to gain under 4 meV more in the first or 8 meV in the second, and that gain is counted. One that runs out of steps may have up to 50 meV left. The size correction (after Kumagai and Oba) uses a static permittivity of 12.5 to 15.4 by axis.", "Only its likeliest places were calculated, so a lower one may have been missed. Only the nearest neighbours are listed, so longer bonds may be left out.", "The remaining notes are on the crystal's structure and ground state.", "The gap in r²SCAN is typically 20 to 30% too narrow, by our tests."], "values": {"host_band_gap_eV": 1.47, "stable_charges": [1, -1], "transition_levels": [{"charges": "+1/-1", "above_valence_band_eV": 1.16, "below_conduction_band_eV": 0.31}]}, "structure": {"cell": {"a": 5.435, "c": 15.895}, "sites": [["Mg", "4a", 0.1974, 0.1974, 0], ["As", "8b", 0.0205, 0.9007, 0.1251], ["As", "8b", 0.0692, 0.676, 0.7975]], "relaxed_in": "r²SCAN", "starting_structure": "a measured one from the Crystallography Open Database"}, "ground_state": {"method": "r²SCAN", "program": "our DFT code", "energy_above_hull_meV_per_atom": 0, "magnetic_order": "none"}, "notes_on_the_results": {"notes": ["VASP then ran HSE06 on three of the defect's structures and on the perfect cell, with the atoms held. Those are the states that were stable in r²SCAN or might become so, and the hybrid hasn't tested any other charge. The valence-band top is the perfect cell's highest level, moved by r²SCAN's step from its k-point to the true top, and the gap of 1.5 eV is HSE06's by our DFT code.", "As the Fermi level rises through the gap, the defect's charge goes from +1 to −1. (+1/−1) lies 1.16 eV above the valence-band top and 0.31 eV below the conduction-band bottom. It takes more than one electron at once (negative U), and there the charge 0 lies 0.23 eV higher by a hydrogen-like estimate.", "Counting from the valence-band top, the study from r²SCAN's energies, in the same gap, has (+1/−1) at 1.08 eV.", "At a charge of +1, it has 1 As at 1.54 Å. At a charge of −1, it has 1 As at 1.83 Å."]}, "run_times": {"this_property": ["Our DFT code, r²SCAN single point (20 atoms, 18 k-points): 17 s on 4 vCPUs (Intel Xeon).", "Our DFT code, HSE06 single point with band energies (20 atoms, 36 k-points, bands at 3 k-points): 4.5 min on 16 vCPUs (Intel Xeon).", "Our DFT code, r²SCAN single point with band energies (20 atoms, 36 k-points, bands at 4 k-points): 36 s on 4 vCPUs (Intel Xeon).", "Our DFT code, r²SCAN DFPT Γ-point phonons, permittivity and Born charges with their ground state (20 atoms, 50 k-points, further k-points of its own for the field's response): 3.2 min on 16 vCPUs (AMD EPYC).", "pydefect, finite-size charge corrections, 15 runs: 2 to 3 s each on 4 vCPUs (AMD EPYC), summing to 37 s.", "Its runs, timed or not, include those on the perfect crystal, and the semilocal search for the defect's structures."]}}